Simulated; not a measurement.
{"formula": "Sr3Au2Ga3", "space_group": "Cmcm", "property": "electric field gradients and quadrupole couplings", "method": {"name": "r²SCAN", "program": "dft", "known_error": "These runs use's own PAW data, which differ from the ground state's."}, "notes": ["The gradients are for atoms at rest. Vzz is the tensor's principal value of largest size. A coupling is the size of eQVzz/h, for the isotope's tabulated quadrupole moment Q (Stone, IAEA, INDC(NDS)-0833, 2021). A site's number counts its element's sites in the structure's order.", "Spin–orbit coupling is left out, which can move the gradients at and beside Au. In our tests it moved some heavy elements' by next to nothing, and Bi's in Bi₂Se₃ by over half."], "caution": "Some of these results are doubtful; see the notes after them.", "structure": {"cell": {"a": 4.495, "b": 11.662, "c": 16.448}, "sites": [["Sr", "4c", 0, 0.0674, 0.25], ["Sr", "8f", 0, 0.3546, 0.0934], ["Au", "8f", 0, 0.3535, 0.6175], ["Ga", "4c", 0, 0.7776, 0.25], ["Ga", "8f", 0, 0.0739, 0.0531]], "relaxed_in": "r²SCAN", "starting_structure": "a calculated one from the Alexandria database"}, "values": {"sites": {"Sr1": {"Vzz_1e21_V_per_m2": -3.1, "asymmetry": 0.79, "isotope": "87Sr", "quadrupole_coupling_size_MHz": 22.9, "highest_NQR_line_MHz": 3.61}, "Sr2": {"Vzz_1e21_V_per_m2": 3.55, "asymmetry": 0.69, "isotope": "87Sr", "quadrupole_coupling_size_MHz": 26.2, "highest_NQR_line_MHz": 4.19}, "Au": {"Vzz_1e21_V_per_m2": 35.0, "asymmetry": 0.08, "Vzz_axis": "at 88° to its shortest bond (to Ga)", "isotope": "197Au", "quadrupole_coupling_size_MHz": 464, "highest_NQR_line_MHz": 232}, "Ga1": {"Vzz_1e21_V_per_m2": 5.92, "asymmetry": 0.69, "isotope": "69Ga", "quadrupole_coupling_size_MHz": 24.5, "highest_NQR_line_MHz": 13.2}, "Ga2": {"Vzz_1e21_V_per_m2": 5.74, "asymmetry": 0.35, "isotope": "69Ga", "quadrupole_coupling_size_MHz": 23.7, "highest_NQR_line_MHz": 12.1}}}, "ground_state": {"method": "r²SCAN", "program": "dft", "energy_above_hull_meV_per_atom": 64, "magnetic_order": "none"}, "notes_on_the_results": {"notes": ["Among the atoms of Au, Vzz lies along 2 different directions.", "By Löwdin's projections in the DFT code, Au's d orbitals hold 9.61 electrons, and dxy + dx²−y² − (dxz + dyz)/2 − dz² is −0.06, with z along the axis of Vzz. These counts move charge from anions to cations, so they compare only between sites with like neighbours, and to about 0.03 electron. A positive imbalance makes Vzz more positive, but uneven p orbitals, which aren't counted, often outweigh it.", "The gradient at Au is less sure than the known error says. Those of linear gold(I) were 11 to 38% too small, and those of square-planar gold(III) up to 1.9 mm/s off, most of all where the measured one is near zero.", "At Sr1, Sr2, Ga1 and Ga2, a coarser mesh of k-points may change the gradient by up to a quarter, or by 0.04 × 10²¹ V/m² where it is small."]}, "run_times": {"this_property": ["r²SCAN single point with electric field gradients (16 atoms, 480 k-points): 99 s on 4 vCPUs (Intel Xeon).", "r²SCAN single point with electric field gradients on a coarser k-mesh as a check (16 atoms, 216 k-points): 83 s on 4 vCPUs (Intel Xeon).", "r²SCAN single point (16 atoms, 216 k-points): 33 s on 16 vCPUs (AMD EPYC).", "Together these used 21 vCPU-minutes."]}}